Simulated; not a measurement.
{"formula": "CsCe2AgSe4", "space_group": "Cmcm", "property": "Bader charges", "method": {"name": "r²SCAN+rVV10, with Bader's analysis of the density", "program": "our DFT code", "known_error": "In our tests on over 100 crystals, our DFT code's and VASP's mean charges of an element differed by 0.01 e in the median, and by about 0.3 e at most, in perchlorates, where our DFT code's match a calculation with all the electrons."}, "notes": ["Sites are numbered by element in the order of the structure's list, and are given only where an element's atoms differ by 0.05 e or more.", "A Bader charge is not an oxidation state: in a salt it's usually smaller, and in an alloy it also counts how the atoms share the space.", "Our own script averages the atoms' charges, and gives any maximum of the density on a bond between two like atoms of a non-metal or metalloid to those atoms.", "The remaining notes are on the crystal's structure and ground state.", "r²SCAN leaves the 4f electron of trivalent Ce at the Fermi level, which can make an insulator a metal. A partly filled 4f shell has several states in r²SCAN, and a calculation can end in one that is up to 0.1 eV per atom above the lowest.", "Beside the open 4f shell of trivalent Ce, Eu or Yb, the gap in r²SCAN+rVV10 usually opens at the 4f levels, and was 4 to 8 times too narrow in our tests on five oxides.", "r²SCAN+rVV10 can choose the wrong magnetic order, or give one to a crystal that really has none."], "caution": "The crystal's structure or ground state is in some doubt; see the notes after the results.", "structure": {"cell": {"a": 4.379, "b": 14.809, "c": 15.034}, "sites": [["Cs", "4c", 0, 0.1136, 0.25], ["Ag", "4c", 0, 0.8368, 0.25], ["Ce", "8f", 0, 0.3677, 0.0632], ["Se", "4a", 0, 0, 0], ["Se", "4c", 0, 0.4334, 0.25], ["Se", "8f", 0, 0.2609, 0.6035]], "relaxed_in": "r²SCAN+rVV10", "starting_structure": "a calculated one, made by putting other elements into a structure from the Materials Project or the Crystallography Open Database and relaxing it with the learned potential PET-OMat"}, "values": {"mean_charges_e": {"Cs": 0.78, "Ag": 0.19, "Ce": 1.81, "Se": -1.15}, "charges_of_unlike_sites_e": {"Se1": -1.3, "Se2": -1.01, "Se3": -1.14}, "mean_basin_volumes_Å3": {"Cs": 35.8, "Ag": 21.3, "Ce": 21.8, "Se": 35.8}}, "ground_state": {"method": "r²SCAN+rVV10", "program": "our DFT code", "energy_above_hull_meV_per_atom": 0, "magnetic_order": "antiferromagnetic", "kind_of_order_is_decided_in_this_method": false}, "notes_on_the_results": {"notes": ["The remaining notes are on the crystal's structure and ground state.", "The magnetic order is undecided, since the lowest states are too close to rank with confidence.", "The gap depends on the order: in r²SCAN+rVV10 and on the same k-points, another state, with a net moment of 1.0 μB per formula unit, has a gap that is 0.10 eV narrower."]}, "run_times": {"this_property": ["Our DFT code, r²SCAN+rVV10 single point with Bader charges (32 atoms, 48 k-points, spin-polarised): 8.9 min on 16 vCPUs (Intel Xeon)."]}}